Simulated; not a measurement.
{"formula": "Y2Ir3CuAl4", "space_group": "P-4m2", "property": "relaxed structure and formation energy", "method": {"name": "r²SCAN", "program": "our DFT code", "known_error": "On alloys and other crystals with few anions or none in our tests, it missed measured formation enthalpies by 0.05 eV per atom and volumes by 1.5% on average. Its competing phases and elements may have used any of our builds. Put on one zero, their energies agreed within 0.13 meV per atom in nine of ten, but about one magnetic run in fifty ended in another state."}, "notes": ["A learned potential took the relaxation's first steps, and DFT finished it. No distortion of lower symmetry was looked for, except any that an order of spins or orbitals brings, so the crystal may be unstable against one.", "The values with spin–orbit coupling rest on a further run, with no atom moved. All the others leave it out. In our tests on six compounds, our DFT code and VASP differed by 0.01 eV per atom on average in the coupling's effect on the formation energy.", "The hull is built from a list of measured and predicted phases of these elements, in the same method. Most of those were relaxed by a learned potential and then loosely by DFT, which in a few left the potential's cell as it was.", "In our tests the cohesive energies of 22 transition metals missed by 0.4 eV per atom on average, and a compound carries its elements' errors in proportion.", "The states at the Fermi level are averaged over about 0.1 eV.", "A label such as Ir1 counts that element's sites, in the structure's order.", "The formation energy is relative to hcp Y (ferromagnetic in r²SCAN, unlike the real metal; the moments lower that metal by about 40 meV per Y atom), fcc Ir, fcc Cu and fcc Al.", "Our list of phases has no other structure of this formula, so none was compared."], "values": {"formation_energy_eV_per_atom": -0.834, "energy_above_hull_meV_per_atom": 70, "cohesive_energy_eV_per_atom": 5.62, "band_gap_eV": 0.0, "states_at_fermi_level_per_eV_per_atom": 0.57, "unenhanced_sommerfeld_coefficient_mJ_per_K2_per_mol_of_atoms": 1.35, "density_g_per_cm3": 8.72, "volume_Å3_per_atom": 17.64, "magnetic_order": "none", "formation_energy_with_spin_orbit_eV_per_atom": -0.823, "band_gap_with_spin_orbit_eV": 0.0, "states_at_fermi_level_with_spin_orbit_per_eV_per_atom": 0.58, "dimensions_of_bonding": 3, "is_polar": false, "nearest_neighbours_Å": {"Cu–Al": 2.44, "Ir–Al": 2.44, "Y–Ir": 3.11}, "neighbours": {"Y": "6 Ir (4 at 3.11 and 2 at 3.34 Å), 8 Al (4 at 3.17 and 4 at 3.35 Å) and 2 Cu at 3.34 Å", "Ir1": "4 Al at 2.44 Å, 4 Cu at 2.88 Å and 4 Y at 3.34 Å [distorted cuboctahedron]", "Ir2": "5 Al (1 at 2.49 and 4 at 2.52 Å) and 4 Y at 3.11 Å", "Cu": "4 Al at 2.44 Å, 4 Ir at 2.88 Å and 4 Y at 3.34 Å [distorted cuboctahedron]", "Al1 and Al2": "4 Ir at 2.52 Å, 4 Al at 2.88 Å and 4 Y at 3.35 Å [distorted cuboctahedron]", "Al3": "3 Ir (2 at 2.44 and 1 at 2.49 Å), 2 Cu at 2.44 Å and 4 Y at 3.17 Å"}, "lowest_mixture_of_other_formulas": [{"formula": "YIrAl", "space_group": "Pnma", "share_of_atoms": 0.45, "formation_energy_eV_per_atom": -1.014, "structure_is_by_analogy": true}, {"formula": "IrAl", "space_group": "Pm-3m", "share_of_atoms": 0.225, "formation_energy_eV_per_atom": -1.037, "structure_is_from": "the Materials Project"}, {"formula": "Y2Ir3Al9", "space_group": "Cmcm", "share_of_atoms": 0.175, "formation_energy_eV_per_atom": -0.941, "structure_is_from": "the Materials Project"}, {"formula": "YCu4Al", "space_group": "Cmmm", "share_of_atoms": 0.15, "formation_energy_eV_per_atom": -0.332, "structure_is_by_analogy": true}], "energy_above_that_mixture_meV_per_atom": 70}, "structure": {"cell": {"a": 4.075, "c": 10.619}, "sites": [["Y", "2g", 0, 0.5, 0.2498], ["Ir", "1a", 0, 0, 0], ["Ir", "2g", 0, 0.5, 0.6395], ["Cu", "1b", 0.5, 0.5, 0], ["Al", "1c", 0.5, 0.5, 0.5], ["Al", "1d", 0, 0, 0.5], ["Al", "2g", 0, 0.5, 0.8737]], "relaxed_in": "r²SCAN", "before_relaxation": {"source": "a calculated one from the Alexandria database", "space_group": "P-4m2", "cell": {"a": 4.116, "c": 10.629}, "sites": [["Y", "2g", 0, 0.5, 0.2504], ["Ir", "1a", 0, 0, 0], ["Ir", "2g", 0, 0.5, 0.6388], ["Cu", "1b", 0.5, 0.5, 0], ["Al", "1c", 0.5, 0.5, 0.5], ["Al", "1d", 0, 0, 0.5], ["Al", "2g", 0, 0.5, 0.8729]]}}, "notes_on_the_results": {"notes": ["No lower state came from starting with parallel or opposed spins."]}, "run_times": {"relaxation_and_ground_state": ["The learned potential PET-MAD, first guess at the structure, which DFT may not use (10 atoms): 14 s on 4 vCPUs (AMD EPYC).", "Our DFT code, r²SCAN single point, 11 runs: from 10 s (10 atoms, 196 k-points, light settings) to 47 s (20 atoms, 98 k-points, spin-polarised, light settings) on 4 vCPUs (AMD EPYC), summing to 4.3 min.", "Our DFT code, r²SCAN single point (20 atoms, 108 k-points, spin-polarised, light settings): 27 s on 16 vCPUs (AMD EPYC).", "Our DFT code, r²SCAN relaxation (10 atoms, 256 k-points, 6 steps): 14 s on 16 vCPUs (AMD EPYC).", "Our DFT code, r²SCAN single point with band energies (10 atoms, 256 k-points, bands at 126 k-points): 13 s on 16 vCPUs (AMD EPYC).", "Our DFT code, r²SCAN single point with density of states (10 atoms, 147 k-points, 1,176-point k-mesh for the density of states): 18 s on 4 vCPUs (AMD EPYC).", "Our DFT code, r²SCAN+SOC single point with density of states (10 atoms, 147 k-points, 1,176-point k-mesh for the density of states): 26 s on 16 vCPUs (AMD EPYC).", "Together these used 41 vCPU-minutes."]}}